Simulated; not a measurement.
{"formula": "Sr2CoN2", "space_group": "C2/m", "property": "band gap", "method": {"name": "HSE06, without phonons or spin–orbit coupling", "program": "dft", "known_error": "In our tests on 44 magnetic insulators of 3d metals, HSE06 missed the measured gap, mostly an edge of absorption, by 0.7 eV on average, and was usually too wide."}, "notes": ["Whether the gap is direct is judged in the zone of the magnetic cell, which is twice as large as the crystal's primitive cell and folds its bands.", "HSE06 can open a false gap in a magnetic chalcogenide, pnictide or intermetallic compound of V, Cr, Fe, Co or Ni that is really a metal, or make a real gap far too wide: in one of our tests three times the measured one.", "The remaining notes are on the crystal's structure and ground state.", "r²SCAN can choose the wrong magnetic order, or give one to a crystal that really has none."], "structure": {"cell": {"a": 11.342, "b": 5.286, "c": 7.177, "beta": 124.22}, "sites": [["Sr", "4i", 0.0531, 0, 0.2865], ["Sr", "4i", 0.3197, 0, 0.9082], ["Co", "4i", 0.3719, 0, 0.3788], ["N", "4i", 0.1941, 0, 0.116], ["N", "4i", 0.4736, 0, 0.6832]], "relaxed_in": "r²SCAN", "starting_structure": "a calculated one from the Alexandria database"}, "values": {"band_gap_eV": 1.87, "gap_type": "indirect, but nearly direct", "least_direct_gap_eV": 1.89}, "ground_state": {"method": "r²SCAN", "program": "dft", "energy_above_hull_meV_per_atom": 50, "band_gap_eV": 0.57, "magnetic_order": "antiferromagnetic"}, "notes_on_the_results": {"notes": ["The remaining notes are on the crystal's structure and ground state.", "The crystal lies 50 meV per atom above another structure of this formula, one built by analogy with a form of Sr₂NiN₂, in space group I4/mmm."]}, "run_times": {"this_property": ["HSE06 single point with band energies (20 atoms, 24 k-points, bands at 5 k-points, spin-polarised): 86 s on 16 vCPUs (AMD EPYC)."]}}